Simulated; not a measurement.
{"formula": "NiRuCuSi", "space_group": "F-43m", "property": "relaxed structure and formation energy", "method": {"name": "r²SCAN", "program": "dft", "known_error": "On alloys and other crystals with few anions or none in our tests, it missed measured formation enthalpies by 0.05 eV per atom and volumes by 1.5% on average. Its competing phases and elements may have used any of our builds. Put on one zero, their energies agreed within 0.13 meV per atom in nine of ten, but about one magnetic run in fifty ended in another state."}, "notes": ["A learned potential took the relaxation's first steps, and DFT finished it. No distortion of lower symmetry was looked for, except any that an order of spins or orbitals brings, so the crystal may be unstable against one.", "The hull is built from a list of measured and predicted phases of these elements, in the same method. Most of those were relaxed by a learned potential and then loosely by DFT, which in a few left the potential's cell as it was.", "In our tests the cohesive energies of 22 transition metals missed by 0.4 eV per atom on average, and a compound carries its elements' errors in proportion.", "The states at the Fermi level are averaged over about 0.1 eV.", "Our list of phases has no other structure of this formula, so none was compared."], "structure": {"cell": {"a": 5.712}, "sites": [["Ni", "4a", 0, 0, 0], ["Ru", "4b", 0.5, 0.5, 0.5], ["Cu", "4c", 0.25, 0.25, 0.25], ["Si", "4d", 0.75, 0.75, 0.75]], "relaxed_in": "r²SCAN", "before_relaxation": {"source": "a calculated one from the Alexandria database", "space_group": "F-43m", "cell": {"a": 5.774}, "sites": [["Ni", "4a", 0, 0, 0], ["Ru", "4b", 0.5, 0.5, 0.5], ["Cu", "4c", 0.25, 0.25, 0.25], ["Si", "4d", 0.75, 0.75, 0.75]]}}, "values": {"formation_energy_eV_per_atom": -0.294, "energy_above_hull_meV_per_atom": 101, "cohesive_energy_eV_per_atom": 5.17, "band_gap_eV": 0.0, "states_at_fermi_level_per_eV_per_atom": 0.44, "unenhanced_sommerfeld_coefficient_mJ_per_K2_per_mol_of_atoms": 1.04, "density_g_per_cm3": 8.96, "volume_Å3_per_atom": 11.65, "magnetic_order": "none", "dimensions_of_bonding": 3, "is_polar": false, "nearest_neighbours_Å": {"Ni–Si": 2.47, "Ru–Cu": 2.47}, "neighbours": {"Ni": "4 Si at 2.47 Å, 4 Cu at 2.47 Å and 6 Ru at 2.86 Å", "Ru": "4 Cu at 2.47 Å, 4 Si at 2.47 Å and 6 Ni at 2.86 Å", "Cu": "4 Ru at 2.47 Å, 4 Ni at 2.47 Å and 6 Si at 2.86 Å", "Si": "4 Ni at 2.47 Å, 4 Ru at 2.47 Å and 6 Cu at 2.86 Å"}, "lowest_mixture_of_other_formulas": [{"formula": "NiRuSi", "space_group": "Pnma", "share_of_atoms": 0.75, "formation_energy_eV_per_atom": -0.527, "structure_is_by_analogy": true}, {"formula": "Cu", "share_of_atoms": 0.25}], "energy_above_that_mixture_meV_per_atom": 101}, "notes_on_the_results": {"notes": ["The formation energy is relative to ferromagnetic fcc Ni, hcp Ru, fcc Cu and diamond Si.", "No lower state came from starting with parallel or opposed spins."]}, "run_times": {"relaxation_and_ground_state": ["The learned potential PET-OMat, first guess at the structure, which DFT may not use (4 atoms): 7 s on 4 vCPUs (Intel Xeon).", "r²SCAN single point, 8 runs: from 4 s (4 atoms, 864 k-points, light settings) to 15 s (8 atoms, 432 k-points, spin-polarised, light settings) on 4 vCPUs (AMD EPYC), summing to 62 s.", "r²SCAN relaxation, 2 runs (4 atoms): 8 s (9×9×9 k-mesh, 5 steps) and 14 s (17×17×17 k-mesh, 4 steps) on 4 vCPUs (AMD EPYC).", "r²SCAN single point with band energies (4 atoms, 1,024 k-points, bands at 145 k-points): 8 s on 4 vCPUs (AMD EPYC).", "Together these used 6.6 vCPU-minutes."]}}